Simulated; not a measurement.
{"formula": "BiInO3", "space_group": "Pna2_1", "property": "point defect", "of": {"defect": "interstitial H"}, "method": {"name": "r²SCAN supercell at one k-point, searched from several starting structures in PBEsol, corrected for its size, and set against HSE06's band edges", "program": "VASP 6.6.1, with our DFT code for the band edges and the permittivity, and pydefect 0.10.1 for the correction", "known_error": "Hydrogen's levels were 0.07 eV from measured ones on average in eight semiconductors, though in wide gaps it came out deep where a shallow state is also seen; formation energies were 0.5 eV off for Schottky and Frenkel pairs, nearly all in halides, and a like calculation of neutral oxygen vacancies was 0.8 eV off."}, "notes": ["Charges from +1 to −1 were calculated, in a supercell of 80 atoms whose images lie 11.2 Å apart. There, at one mean-value k-point, away from Γ, VASP relaxed eleven defect structures with PBEsol, and then, with r²SCAN, the best at each charge that the defect held. A relaxation stops, often at its first step in the second functional, once it is predicted to gain under 4 meV more in the first or 8 meV in the second, and that gain is counted. One that runs out of steps may have up to 50 meV left. The size correction (after Kumagai and Oba) uses a static permittivity of 18 to 79 by axis.", "Only its likeliest places were calculated, so a lower one may have been missed. Only the nearest neighbours are listed, so longer bonds may be left out. In such a compound of Bi, HSE06's gap may be too wide as well as too narrow, and the levels' depths err with it. The edges' error also passes into the formation energies of charged states, and of those with a shallow or localised carrier.", "The remaining notes are on the crystal's structure and ground state.", "With spin–orbit coupling a gap in r²SCAN is usually too narrow, so it needn't be nearer the real one than the gap without."], "caution": "Some of these results are doubtful; see the notes after them.", "values": {"host_band_gap_eV": 4.18, "stable_charges": [1, -1], "transition_levels": [{"charges": "+1/-1", "above_valence_band_eV": 3.05, "below_conduction_band_eV": 1.13}], "formation_energy_with_fermi_level_at_valence_band_top_eV": {"+1": -1.32, "-1": 4.78}, "formation_energy_with_fermi_level_in_mid_gap_eV": 0.77, "growth_for_these_energies": {"favours_the_defect": "most", "chemical_potentials_from_elements_at_0_K_eV": {"H": -0.71}, "in_equilibrium_with": ["H₂ gas at 1000 K and 1 bar"]}}, "structure": {"cell": {"a": 5.965, "b": 5.624, "c": 8.436}, "sites": [["Bi", "4a", 0.062, 0.0049, 0], ["In", "4a", 0.0023, 0.5023, 0.2208], ["O", "4a", 0.0457, 0.611, 0.4619], ["O", "4a", 0.1671, 0.163, 0.2254], ["O", "4a", 0.2045, 0.197, 0.6427]], "relaxed_in": "r²SCAN", "starting_structure": "a calculated one from the Materials Project"}, "ground_state": {"method": "r²SCAN", "program": "our DFT code", "energy_above_hull_meV_per_atom": 29, "magnetic_order": "none"}, "notes_on_the_results": {"notes": ["Aligned by the mean electrostatic potential, HSE06's valence-band top lies 0.54 eV below r²SCAN's, and its conduction-band bottom 0.18 eV above r²SCAN's, whose gap is 3.45 eV with the supercell's settings. These values leave out spin–orbit coupling, which narrows the ground state's gap by 0.41 eV. Unless it is said below, a deep level stays put while those edges move, so its depth changes by that edge's shift.", "The level (+1/−1) takes more than one electron at once (negative U), and there the charge 0 lies 0.53 eV higher with its electron self-trapped (and its self-interaction taken out).", "At a charge of +1, it has 1 O at 1.01 Å. At a charge of −1, it has 1 Bi at 1.88 Å.", "These further numbers aren't settled. The distortion that traps the electron costs 1.43 eV, so that its light would peak at 2.14 eV.", "With the Fermi level at the valence-band top, the formation energy is 2.25 eV at a charge of 0. By these runs that charge is never stable.", "H₂ is taken as no richer than at 1000 K and 1 bar, and all else is at 0 K. Steam and hydrogen's other gaseous compounds are counted only as solids at 0 K, so in a crystal that hydrogen reduces easily the true formation energy is higher. With the Fermi level less than 1.32 eV above the valence-band top its energy is below zero, so it would form until it had pushed the Fermi level back.", "The remaining notes are on the crystal's structure and ground state.", "Without spin–orbit coupling, a wide gap in r²SCAN of an oxide of Bi is typically within about 10% of the measured edge of absorption."]}, "run_times": {"this_property": ["Our DFT code, r²SCAN single point (20 atoms, 36 k-points): 16 s on 4 vCPUs (AMD EPYC).", "Our DFT code, HSE06 single point with band energies (20 atoms, 24 k-points, bands at 7 k-points): 2.0 min on 16 vCPUs (AMD EPYC).", "Our DFT code, r²SCAN single point with band energies (20 atoms, 64 k-points, bands at 4 k-points): 19 s on 4 vCPUs (AMD EPYC).", "Our DFT code, r²SCAN DFPT Γ-point phonons, permittivity and Born charges with their ground state (20 atoms, 36 k-points, further k-points of its own for the field's response): 62 s on 16 vCPUs (AMD EPYC).", "pydefect, finite-size charge corrections, 19 runs: 2 to 3 s each on 4 vCPUs, summing to 42 s.", "Its runs, timed or not, include those on the perfect crystal, and any on an element, but not those behind its hull of competing phases."]}}